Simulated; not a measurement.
{"formula": "Ba4AsCl5", "space_group": "Immm", "property": "spin–orbit splittings at the band edges", "method": {"name": "r²SCAN with spin–orbit coupling", "program": "dft", "known_error": "In our tests on 11 semiconductors with no atom heavier than tellurium, r²SCAN's split-off energies were typically 5% under the measured ones (in Carrier and Wei, arXiv:cond-mat/0403409), while its gaps are usually too narrow, and its spin splittings have had only one test against measurement (Sakano et al., arXiv:1205.3005)."}, "notes": ["The bands, and so the gap, were made self-consistent with spin–orbit coupling, with no atom moved.", "The crystal has an inversion, which with time reversal keeps every level twofold, so no band's spins are split.", "The remaining notes are on the crystal's structure and ground state.", "The gap of a halide in r²SCAN+rVV10 is typically 25 to 35% too narrow, by our tests."], "values": {"r²SCAN_gap_without_the_coupling_eV": 1.81, "r²SCAN_gap_with_the_coupling_eV": 1.8, "valence_top_at": "Γ", "conduction_bottom_at": "Γ", "valence_spin_splitting_meV": 0, "valence_spin_splitting_coefficient_α_eV_Å": 0, "conduction_spin_splitting_meV": 0, "conduction_spin_splitting_coefficient_α_eV_Å": 0}, "structure": {"cell": {"a": 4.787, "b": 8.544, "c": 17.519}, "sites": [["Ba", "4g", 0, 0.2479, 0], ["Ba", "4i", 0, 0, 0.3108], ["As", "2c", 0.5, 0.5, 0], ["Cl", "2b", 0, 0.5, 0.5], ["Cl", "8l", 0, 0.2606, 0.1756]], "relaxed_in": "r²SCAN+rVV10", "starting_structure": "a calculated one from the Alexandria database"}, "ground_state": {"method": "r²SCAN+rVV10", "program": "dft", "energy_above_hull_meV_per_atom": 50, "magnetic_order": "none"}, "notes_on_the_results": {"notes": ["Without the coupling, neither edge is a threefold level that lies clear of the other bands, so no split-off energy is given."]}, "run_times": {"this_property": ["r²SCAN single point, 2 runs (10 atoms): 11 s (24 k-points) and 21 s (135 k-points) on 4 vCPUs (Intel Xeon).", "r²SCAN single point with band energies, 3 runs (10 atoms, 24 k-points): from 14 s (bands at 11 k-points) to 39 s (bands at 59 k-points) on 4 vCPUs (Intel Xeon), summing to 69 s.", "r²SCAN+SOC single point with band energies (10 atoms, 24 k-points, with a search for the band edges over many further k-points): 12 s on 16 vCPUs (Intel Xeon).", "Together these used 9.9 vCPU-minutes."]}}